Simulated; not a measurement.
{"formula": "CuSeF6", "space_group": "P-1", "property": "magnetic ordering temperature, exchange couplings and magnons", "method": {"name": "r²SCAN+U (U = 3 eV on Cu) fit to collinear orders' energies, with a classical Monte Carlo", "program": "The DFT code and UppASD 6.0.2", "known_error": "Our tests had too few crystals with such spins to give its error."}, "notes": ["These values belong to the calculated collinear order, which may well not be the real one, and another order would have others.", "The couplings are from the energies of collinear orders, with the relaxed crystal held. 17 runs were made, in cells of up to 32 atoms. The k-meshes have 24 to 60 points.", "The Curie–Weiss temperature is much rougher than an ordering temperature, and can have the wrong sign where couplings compete.", "With the same couplings, quantum spins S would have mean-field and Curie–Weiss temperatures (S + 1)/S times as large as these classical ones.", "With a U the couplings and magnons may still be too strong. Classical spins order too low, which can hide that in the temperature.", "The remaining notes are on the crystal's structure and ground state.", "In our tests on five chlorides and bromides, the gap in r²SCAN with a U was up to 1.5 eV too narrow. We have tested no fluoride, whose gap may be several eV too narrow.", "r²SCAN+U can choose the wrong magnetic order, or give one to a crystal that really has none.", "With a U, an order of the d orbitals can distort a crystal far more than it really does."], "caution": "Some of these results are doubtful; see the notes after them.", "structure": {"cell": {"a": 4.999, "b": 5.086, "c": 5.373, "alpha": 91.81, "beta": 115.72, "gamma": 119.2}, "sites": [["Cu", "1a", 0, 0, 0], ["Se", "1g", 0, 0.5, 0.5], ["F", "2i", 0.1316, 0.8869, 0.7522], ["F", "2i", 0.1397, 0.7403, 0.2603], ["F", "2i", 0.4794, 0.6082, 0.7418]], "relaxed_in": "r²SCAN+U (U = 3 eV on Cu)", "starting_structure": "a calculated one from the Alexandria database"}, "values": {"neel_temperature_K": null}, "ground_state": {"method": "r²SCAN+U", "program": "dft", "energy_above_hull_meV_per_atom": 143, "magnetic_order": "antiferromagnetic"}, "notes_on_the_results": {"notes": ["Without a U, this fit gave KCuF₃ five times its measured temperature, so with spins on Cu none of the figures below is given as a value.", "They are fitted to E = −Σ J e·e over pairs of unit vectors, so a positive J favours parallel spins. There are 7 couplings, out to 7.3 Å, which take in those of longer bonds. Of the couplings, 1 is too small to tell from none, and taken as none. The fit misses the energies by 0.01 meV per spin, where those energies span 4.9 meV per spin. The spins are Cu 1.0 μB, by the orders' net moments.", "The chief couplings in meV, each with the first atom's number of such neighbours and how their spins lie: Cu–Cu −0.54 (2 at 5.00 Å, opposed), −0.46 (2 at 5.09 Å, opposed), −0.22 (2 at 5.10 Å, parallel), −0.21 (2 at 5.37 Å, parallel), −0.16 (2 at 5.47 Å, parallel), −1.44 (2 at 7.28 Å, opposed).", "All of one atom's couplings add up to: Cu +3.70 meV. In such a sum each counts as positive where it favours this order. In the model, parallel spins lie 4.9 meV per spin above this order, with the structure held.", "Cooled in UppASD, the model ends in a spiral or canted state, 0.05 meV per spin below this order. That gain is 2.5% of the cooled state's energy. In that state the Cu–Cu pairs at 5.09 Å that are opposed in this order have a mean cosine of −0.45, and the Cu–Cu pairs at 5.10 Å that are parallel in this order have a mean cosine of −0.14.", "In a classical Monte Carlo (UppASD) the cooled state orders at 6.5 K, against 15 K in mean field. That state isn't the collinear order that was calculated. The Curie–Weiss temperature is −23 K for these classical spins.", "The remaining notes are on the crystal's structure and ground state.", "The crystal's relaxation began in space group R-3 with 8 atoms in the primitive cell, and didn't keep that symmetry."]}, "run_times": {"this_property": ["r²SCAN+U single point, 17 runs (spin-polarised): from 10 s to 21 s (both of those: 32 atoms, 30 k-points) on 16 vCPUs (AMD EPYC), summing to 4.7 min.", "UppASD, classical Heisenberg Monte Carlo temperature scan with the model's ground state (2 spins and 12 couplings per cell, supercells of some thousands of spins): 38 s on 16 vCPUs (AMD EPYC).", "Together these used 85 vCPU-minutes."]}}